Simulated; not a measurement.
{"formula": "La3Al", "space_group": "P6_3/mmc", "property": "phonon-limited electrical resistivity", "method": {"name": "An attempt at harmonic phonons and their coupling to the electrons by linear response in r²SCAN, without spin–orbit coupling", "program": "dft", "known_error": "In our tests, several metals that have been made had an imaginary phonon in PBEsol, and of the 48 that didn't, three had one in r²SCAN."}, "caution": "The crystal's structure or ground state is in some doubt; see the notes after the results.", "values": {"resistivity_300K_microohm_cm": null}, "structure": {"cell": {"a": 7.251, "c": 5.438}, "sites": [["La", "6h", 0.8175, 0.635, 0.25], ["Al", "2c", "1/3", "2/3", 0.25]], "relaxed_in": "r²SCAN", "starting_structure": "a calculated one from the Materials Project"}, "ground_state": {"method": "r²SCAN", "program": "dft", "energy_above_hull_meV_per_atom": 0, "magnetic_order": "none"}, "notes_on_the_results": {"notes": ["No value is given. In r²SCAN it has an imaginary harmonic phonon, of 2.2i meV at q = (0.5, 0, 0) in the reciprocal axes of the cell that is given. The crystal may distort, or be held by its atoms' own motion, or the functional may be wrong. A mode this small can also come from too few k-points. In that phonon, La has 95% of the atoms' mean square displacement. That displacement is 100% in the plane of a and b. Of the mean square motion between La and its nearest neighbours (La and Al), 31% is along the bonds and the rest across them.", "The remaining notes are on the crystal's structure and ground state.", "Learned potentials relaxed some other structures of this formula and put them higher, and DFT didn't calculate them, so one may still be lower."]}, "run_times": {"this_property": ["r²SCAN single point, 2 runs (8 atoms): 11 s (441 k-points) and 18 s (80 k-points) on 4 vCPUs.", "r²SCAN relaxation (8 atoms, 175 k-points, 4 steps): 17 s on 4 vCPUs (Intel Xeon Platinum 8259CL).", "r²SCAN DFPT electron–phonon coupling with its ground state, Boltzmann resistivity and Eliashberg equations, completed despite an imaginary phonon (8 atoms, 96 k-points, 12-point q-mesh, 2,592-point fine k- and q-mesh): 11 min on 16 vCPUs (AMD EPYC).", "Together these used 2.9 vCPU-hours."]}}